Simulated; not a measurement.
{"formula": "La2Pt3CuGe4", "space_group": "P-4m2", "property": "optical response and colour of a metal", "method": {"name": "r²SCAN", "program": "dft", "known_error": "In our tests on 21 metals, its reflectance near 633 nm missed the measured one by 4 percentage points in the median, but by 19 to 28 in copper, TiN and AuAl₂, and in an earlier test by 38 in VN."}, "notes": ["The spectrum is that of independent particles, without local fields or spin–orbit coupling. The free electrons' damping isn't calculated, but taken as 0.1 eV. The transitions between bands are smeared by 0.1 eV, and their lifetimes, which would smooth peaks and dips, are left out.", "A reflectance is a flat surface's at normal incidence, and the colour is that of its mirror reflection in daylight. They and ε are means over polarisations. The film is free-standing and has that mean ε, and the sunlight is AM1.5G. The sphere is far smaller than the wavelength, and a value for a range is a mean over photon energy.", "r²SCAN misplaces the f levels of La, so the transitions from or to them are unreliable.", "The lowest plasmon is taken as the first energy at which ε₁ rises through zero with an ε₂ under 2, or under 5 if that zero is sharp. The strongest peak of energy loss can lie far higher. Over 8 eV ε₁ often grazes zero, so the plasmon can be many eV wide, and another zero could have counted. Its energy hasn't been tested against measurement."], "values": {"unscreened_plasma_energy_of_free_electrons_eV": 4.69, "least_unscreened_plasma_energy_over_polarisations_eV": 3.33, "polarisation_of_plasmon_and_onset": "across c", "lowest_plasmon_eV": 15.04, "interband_onset_eV": null, "reflectance_percent": {"450 nm": 43, "550 nm": 44, "633 nm": 48, "650 nm": 50}, "permittivity_at_633_nm": {"ε1": -1.3, "ε2": 11}, "interband_ε2": {"0.5 eV": 56, "0.75 eV": 36, "1 eV": 25, "1.25 eV": 21, "1.5 eV": 17, "2 eV": 11, "3 eV": 9.4, "5 eV": 7.8}, "plasmonic_quality_−ε1/ε2_at_633_nm": 0.11, "colour_CIELAB": {"L*": 72, "a*": 2, "b*": 2, "C*": 3}, "sunlight_absorbed_by_an_opaque_piece_percent": 43, "daylight_through_a_10_nm_film_percent": 36, "width_of_hyperbolic_range_eV": 0.0, "absorption_of_a_small_sphere_in_water_um2_per_um3": {"400 to 700 nm": 20, "700 to 1350 nm": 7.2}, "mean_interband_ε2_from_800_to_2500_nm": 29}, "structure": {"cell": {"a": 4.377, "c": 10.036}, "sites": [["La", "2g", 0, 0.5, 0.2489], ["Pt", "1a", 0, 0, 0], ["Pt", "2g", 0, 0.5, 0.6226], ["Cu", "1b", 0.5, 0.5, 0], ["Ge", "1c", 0.5, 0.5, 0.5], ["Ge", "1d", 0, 0, 0.5], ["Ge", "2g", 0, 0.5, 0.8726]], "relaxed_in": "r²SCAN", "starting_structure": "a calculated one from the Alexandria database"}, "ground_state": {"method": "r²SCAN", "program": "dft", "energy_above_hull_meV_per_atom": 0, "magnetic_order": "none"}, "notes_on_the_results": {"notes": ["The free electrons' plasma energy is 4.69 eV (5.2 across c and 3.3 along c). The plasmon is given for light polarised across c, where the crystal conducts best. That polarisation's ε₁ first rises through zero at 1.96 eV, but with an ε₂ of 12 that is too damped to count as a plasmon. The lowest zero that is sharp, or has little loss, is the plasmon at 15.04 eV.", "Up to 8 eV, the mean ε₂ of the transitions between bands has a local peak of 11 at 3.9 eV. For light polarised across c, the ε₂ of the transitions between bands is already over 1 at 0.3 eV, the lowest energy that is looked at, so no onset is given. A clear window, in which it stays under 1 just above the plasmon, is looked for only where the plasmon lies under 5 eV.", "At 633 nm, depending on the polarisation, it reflects 45% across c and 52% along c, a contrast of 7 points.", "The absorption of a small sphere of it in water has no strong, clear peak between 0.5 and 5 eV, but rises to 50 μm² per μm³ by 5 eV. The sphere's plasmon needs ε₁ near −3.5 and a small ε₂.", "From 5.40 eV to 6.37 eV, ε₁ is negative for one polarisation and positive for another, and that is the widest of several such stretches. But to count as hyperbolic it has to be larger in size than ε₂ in both, and no such range is 0.05 eV wide. Within that stretch it comes nearest at 6.07 eV, where ε is 1.1 + 8.2i across c and −1.1 + 7.5i along c."]}, "run_times": {"this_property": ["r²SCAN single point with independent-particle optics (10 atoms, 294 k-points, 147-point k-mesh for the optics, 173 bands, k·p interpolation between the k-points): 97 s on 4 vCPUs (AMD EPYC)."]}}